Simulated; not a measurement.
{"material": "amorphous Si₀.₈Zr₀.₂O₂ on monolayer WSe₂", "family": "amorphous insulators on monolayer channels", "design": {"channel": "WSe2", "host": "Si", "guest": "Zr", "share": 0.2, "nitrogen": 0}, "what": "one cell of amorphous Si₀.₈Zr₀.₂O₂", "formula": "Zr7O70Si28", "method": "Quenched from the melt with the learned potential PET-MAD, which also gave the vibrations, and relaxed with its cell in r²SCAN (our DFT code). The gap with vibrations is from one snapshot, so its difference from the gap at rest is noisy. A gap is at Γ. It passes over one filled level for every 20 anions, and up to as many empty ones that are spread over fewer than ten atoms. The optical permittivity is from r²SCAN in VASP.", "check_against_measurements": {"summary": "This method failed its check, against 20 barriers for holes by photoemission on MoS₂ and WS₂ of one or more layers. A change of insulator was 1.31 eV off (root mean square), where 0.5 was allowed and predicting no change gives 1.28. The values were 1.0 eV off, and the worst, one each of TiO₂ and ZnO, 2.5 eV. Three changes of channel on silica were 0.95 eV off, against 0.57. Six conduction edges by internal photoemission were from 0.4 eV too low to 1.4 eV too high. These figures are from before hydrogen was tethered to the anions in the melt. The channel's gap, which the barrier for electrons subtracts, is unchecked, as are the density, the permittivity and the bonds.", "properties": {}}, "caveats": ["By our own rule, a cell is partly crystallised if its cations' strongest Bragg peak is over half a perfect crystal's. Glassy ones have 0.15 to 0.4 of it, and some lie between.", "The hybrid's gaps of these glasses can miss those of real films by about 2 eV either way. Silica's is 9.9 eV against a measured 8.9 (Afanas'ev and Stesmans, 2000)."], "quench_ps": 13.8, "partly_crystallised": false, "density_g_cm3": 2.592, "optical_permittivity_zz": 2.375, "gap_ev": {"r2scan": 5.432, "hse06": 6.571, "dielectric_dependent_pbe0": 9.074, "dielectric_dependent_pbe0_with_vibrations": 8.832}, "cations": {"Si": {"anions_around": 4.036, "median_bond_angstrom": 1.624}, "Zr": {"anions_around": 4.857, "median_bond_angstrom": 1.978}}, "largest_force_left_ev_angstrom": 0.027, "structure_from_learned_potential": {"lattice_angstrom": [[11.667, 0.0, 0.0], [0.0, 11.667, 0.0], [0.0, 0.0, 11.667]], "sites_fractional": [["Si", 0.8766, 0.0701, 0.4407], ["O", 0.4073, 0.1441, 0.9965], ["Si", 0.1744, 0.3435, 0.9997], ["Zr", 0.6779, 0.2656, 0.8786], ["Si", 0.0797, 0.7373, 0.7773], ["O", 0.9573, 0.5941, 0.4792], ["O", 0.5727, 0.8167, 0.0181], ["Si", 0.3088, 0.7896, 0.0512], ["Zr", 0.2399, 0.6327, 0.5855], ["O", 0.8717, 0.1959, 0.3856], ["Si", 0.9584, 0.6674, 0.1954], ["O", 0.8946, 0.4775, 0.6569], ["O", 0.3722, 0.9591, 0.6576], ["O", 0.6836, 0.3006, 0.4813], ["O", 0.5015, 0.9724, 0.8499], ["O", 0.2829, 0.0639, 0.1687], ["O", 0.7385, 0.5702, 0.4746], ["Si", 0.4528, 0.0395, 0.7377], ["O", 0.413, 0.255, 0.1883], ["O", 0.299, 0.6809, 0.2944], ["O", 0.6066, 0.846, 0.2471], ["Si", 0.3922, 0.2319, 0.8907], ["O", 0.154, 0.698, 0.4621], ["Si", 0.4984, 0.8424, 0.9021], ["Si", 0.4037, 0.1272, 0.1332], ["O", 0.7317, 0.145, 0.7785], ["Zr", 0.7117, 0.5152, 0.6342], ["O", 0.1185, 0.2286, 0.5438], ["O", 0.2807, 0.3135, 0.9135], ["O", 0.7423, 0.0762, 0.2166], ["O", 0.5105, 0.301, 0.8696], ["O", 0.2994, 0.0335, 0.4618], ["O", 0.7246, 0.297, 0.2515], ["O", 0.7293, 0.8863, 0.7177], ["Si", 0.023, 0.1876, 0.6357], ["O", 0.9486, 0.489, 0.8636], ["O", 0.3482, 0.5218, 0.5167], ["Si", 0.4803, 0.5157, 0.4811], ["Si", 0.3643, 0.6116, 0.1912], ["O", 0.4325, 0.2573, 0.5335], ["O", 0.0393, 0.8655, 0.8058], ["O", 0.2669, 0.3026, 0.3471], ["Si", 0.5276, 0.7904, 0.1503], ["Si", 0.7578, 0.2, 0.1555], ["O", 0.9436, 0.8081, 0.2026], ["Si", 0.3716, 0.9335, 0.5214], ["O", 0.0778, 0.6694, 0.898], ["O", 0.493, 0.9083, 0.4418], ["Si", 0.9371, 0.2179, 0.9858], ["O", 0.207, 0.7282, 0.7237], ["O", 0.3614, 0.7876, 0.5266], ["O", 0.9584, 0.2845, 0.7121], ["O", 0.3644, 0.8113, 0.9256], ["Zr", 0.6101, 0.0139, 0.303], ["Si", 0.1688, 0.7175, 0.3277], ["O", 0.5496, 0.1618, 0.3753], ["O", 0.377, 0.1492, 0.7773], ["O", 0.9546, 0.6053, 0.07], ["O", 0.0678, 0.26, 0.9702], ["O", 0.8638, 0.413, 0.386], ["Si", 0.8525, 0.5509, 0.3999], ["O", 0.0607, 0.0067, 0.1709], ["O", 0.1307, 0.4739, 0.9904], ["O", 0.5931, 0.7742, 0.5825], ["Si", 0.3119, 0.3437, 0.222], ["Si", 0.8903, 0.3889, 0.7828], ["O", 0.5492, 0.7635, 0.8007], ["O", 0.8594, 0.3043, 0.9069], ["O", 0.9508, 0.9792, 0.3671], ["O", 0.5124, 0.4089, 0.3963], ["O", 0.6819, 0.2172, 0.0409], ["Si", 0.9922, 0.5674, 0.6106], ["O", 0.8587, 0.6123, 0.2758], ["Si", 0.5428, 0.2791, 0.4467], ["Si", 0.1817, 0.9975, 0.1013], ["O", 0.9873, 0.6842, 0.6861], ["Si", 0.783, 0.3029, 0.3773], ["O", 0.748, 0.0212, 0.4683], ["Si", 0.6525, 0.7711, 0.7088], ["O", 0.1774, 0.0492, 0.9739], ["O", 0.0937, 0.106, 0.7209], ["O", 0.1927, 0.859, 0.0752], ["Si", 0.4988, 0.768, 0.4838], ["O", 0.3974, 0.8434, 0.1452], ["O", 0.7448, 0.3947, 0.7675], ["Zr", 0.2774, 0.2068, 0.4814], ["O", 0.1197, 0.5167, 0.621], ["O", 0.5079, 0.6446, 0.424], ["O", 0.2089, 0.3231, 0.1317], ["O", 0.2967, 0.6527, 0.0748], ["O", 0.92, 0.0998, 0.5763], ["O", 0.1343, 0.8521, 0.3121], ["O", 0.0836, 0.64, 0.25], ["Si", 0.025, 0.5577, 0.9574], ["O", 0.891, 0.2217, 0.1158], ["O", 0.4977, 0.6536, 0.1757], ["Si", 0.0176, 0.9113, 0.2633], ["O", 0.5066, 0.0493, 0.1769], ["O", 0.7258, 0.6563, 0.7208], ["O", 0.3542, 0.4756, 0.2129], ["Zr", 0.0606, 0.0207, 0.8584], ["O", 0.5488, 0.4989, 0.6008], ["O", 0.5583, 0.0664, 0.6507], ["Zr", 0.7229, 0.0389, 0.6503], ["O", 0.9269, 0.0906, 0.9323]]}, "structure_after_r2scan": {"lattice_angstrom": [[12.122, -0.077, 0.447], [-0.077, 11.398, -0.247], [0.447, -0.247, 11.82]], "sites_fractional": [["Si", 0.9122, 0.0767, 0.4843], ["O", 0.3889, 0.1297, 0.9857], ["Si", 0.1657, 0.3419, 0.9978], ["Zr", 0.6691, 0.2863, 0.9044], ["Si", 0.0876, 0.7397, 0.7771], ["O", 0.9606, 0.5952, 0.4872], ["O", 0.5453, 0.8053, 0.9789], ["Si", 0.2935, 0.7885, 0.0455], ["Zr", 0.239, 0.62, 0.5772], ["O", 0.8392, 0.161, 0.4126], ["Si", 0.9721, 0.6549, 0.2085], ["O", 0.8893, 0.4861, 0.6654], ["O", 0.3865, 0.9812, 0.6324], ["O", 0.6785, 0.3073, 0.4917], ["O", 0.4843, 0.9622, 0.8259], ["O", 0.2688, 0.0615, 0.1706], ["O", 0.75, 0.5571, 0.4784], ["Si", 0.4594, 0.0478, 0.724], ["O", 0.39, 0.2589, 0.1691], ["O", 0.2991, 0.6908, 0.2853], ["O", 0.5936, 0.8463, 0.1973], ["Si", 0.3907, 0.233, 0.8952], ["O", 0.1621, 0.6904, 0.4622], ["Si", 0.4679, 0.8313, 0.8754], ["Si", 0.3829, 0.1244, 0.1214], ["O", 0.6991, 0.1299, 0.8484], ["Zr", 0.7041, 0.4851, 0.6247], ["O", 0.1815, 0.274, 0.586], ["O", 0.278, 0.31, 0.9186], ["O", 0.7261, 0.083, 0.1875], ["O", 0.5055, 0.3072, 0.895], ["O", 0.3144, 0.0351, 0.4434], ["O", 0.7477, 0.2991, 0.2732], ["O", 0.6945, 0.8585, 0.7439], ["Si", 0.0666, 0.2179, 0.6408], ["O", 0.9445, 0.4976, 0.8684], ["O", 0.3578, 0.517, 0.5059], ["Si", 0.4883, 0.514, 0.4701], ["Si", 0.3527, 0.6123, 0.1768], ["O", 0.4411, 0.2575, 0.5245], ["O", 0.0594, 0.8749, 0.8071], ["O", 0.2564, 0.3053, 0.3421], ["Si", 0.51, 0.7865, 0.114], ["Si", 0.7573, 0.2172, 0.1573], ["O", 0.9483, 0.796, 0.2321], ["Si", 0.3832, 0.9389, 0.5016], ["O", 0.0804, 0.6734, 0.8957], ["O", 0.5065, 0.9059, 0.4239], ["Si", 0.9313, 0.2222, 0.9732], ["O", 0.21, 0.7228, 0.7153], ["O", 0.3697, 0.7914, 0.5154], ["O", 0.9767, 0.3006, 0.714], ["O", 0.3383, 0.8122, 0.9159], ["Zr", 0.5929, 0.0141, 0.2624], ["Si", 0.1718, 0.7159, 0.3305], ["O", 0.5667, 0.1602, 0.365], ["O", 0.3899, 0.1608, 0.7731], ["O", 0.9664, 0.6072, 0.0779], ["O", 0.0623, 0.2582, 0.9607], ["O", 0.8804, 0.3895, 0.4175], ["Si", 0.8685, 0.5333, 0.4125], ["O", 0.0538, 0.0042, 0.1978], ["O", 0.1256, 0.4729, 0.9792], ["O", 0.5903, 0.7758, 0.5718], ["Si", 0.2898, 0.3447, 0.2139], ["Si", 0.8897, 0.3959, 0.7835], ["O", 0.5035, 0.7388, 0.7725], ["O", 0.8571, 0.3077, 0.903], ["O", 0.9506, 0.9676, 0.3983], ["O", 0.5253, 0.4039, 0.3829], ["O", 0.679, 0.2696, 0.0678], ["Si", 0.9902, 0.5714, 0.6156], ["O", 0.8822, 0.5795, 0.2853], ["Si", 0.5522, 0.2794, 0.4405], ["Si", 0.1656, 0.9965, 0.1132], ["O", 0.9935, 0.6915, 0.6938], ["Si", 0.789, 0.2879, 0.3977], ["O", 0.835, 0.035, 0.5927], ["Si", 0.6224, 0.7482, 0.7002], ["O", 0.1573, 0.053, 0.9931], ["O", 0.108, 0.1205, 0.7222], ["O", 0.181, 0.8555, 0.0843], ["Si", 0.504, 0.7678, 0.4754], ["O", 0.3862, 0.8445, 0.126], ["O", 0.7482, 0.3831, 0.7673], ["Zr", 0.2937, 0.2159, 0.4729], ["O", 0.1114, 0.5144, 0.615], ["O", 0.5179, 0.6418, 0.4108], ["O", 0.1889, 0.3271, 0.1301], ["O", 0.2855, 0.6489, 0.0683], ["O", 0.0145, 0.1522, 0.5305], ["O", 0.1331, 0.8512, 0.325], ["O", 0.0935, 0.6331, 0.2535], ["Si", 0.0264, 0.5606, 0.9558], ["O", 0.8851, 0.2261, 0.1041], ["O", 0.4818, 0.6493, 0.1464], ["Si", 0.0179, 0.9049, 0.289], ["O", 0.4872, 0.0572, 0.1609], ["O", 0.6912, 0.6319, 0.7124], ["O", 0.3374, 0.477, 0.205], ["Zr", 0.0722, 0.0357, 0.859], ["O", 0.5491, 0.4975, 0.5857], ["O", 0.5776, 0.0766, 0.6566], ["Zr", 0.7153, 0.0237, 0.7141], ["O", 0.9251, 0.0912, 0.9151]]}, "run_times": ["r²SCAN and HSE06 on the channel in our DFT code, 2 runs (3 to 12 atoms): 24 to 45 s each on 16 vCPUs (AMD EPYC, Intel Xeon).", "melt, quench and vibrations of the glass with PET-MAD, 6 runs (105 atoms): 2,096 to 2,919 s each on 4 vCPUs (AMD EPYC).", "r²SCAN relaxation of the glass in our DFT code, 6 runs (105 atoms): 147 to 298 s each on 16 vCPUs (AMD EPYC, Intel Xeon).", "levels of the glass in our DFT code, once with HSE06 and twice with dielectric-dependent PBE0, 6 runs (105 atoms): 172 to 448 s each on 16 vCPUs (AMD EPYC, Intel Xeon).", "melt and quench of the film with PET-MAD, 16 runs (147 atoms): 1,331 to 2,833 s each on 4 vCPUs (AMD EPYC, Intel Xeon).", "relaxation of the sheet on the film with PET-MAD and D3, 16 runs (183 atoms): 484 to 774 s each on 4 vCPUs (AMD EPYC).", "r²SCAN+rVV10 relaxation of the stack in our DFT code, 16 runs (183 atoms): 76 to 252 s each on 16 vCPUs (AMD EPYC, Intel Xeon)."]}